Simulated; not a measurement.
{"formula": "Cu6SnWSe8", "space_group": "F-43m", "property": "electric field gradients and quadrupole couplings", "method": {"name": "r²SCAN", "program": "dft", "known_error": "In our tests on 74 crystals, 83 quadrupole couplings of various elements lay typically 10% from the measured ones, and within 25% four times in five, though small ones can be far off."}, "notes": ["The gradients are for atoms at rest. Vzz is the tensor's principal value of largest size. A coupling is the size of eQVzz/h, for the isotope's tabulated quadrupole moment Q (Stone, IAEA, INDC(NDS)-0833, 2021). A site's number counts its element's sites in the structure's order.", "Spin–orbit coupling is left out, which can move the gradients at and beside Sn and W. In our tests it moved some heavy elements' by next to nothing, and Bi's in Bi₂Se₃ by over half.", "The remaining notes are on the crystal's structure and ground state.", "The ground state's band edges weren't searched for again with spin–orbit coupling, so its gap with that may be too wide. The ground state's two gaps alone don't show whether spin–orbit coupling has inverted the bands.", "r²SCAN puts Cu's and Ag's filled d levels too high, so such a compound's gap is typically 0.6 to 1.1 eV too narrow, and can close."], "structure": {"cell": {"a": 11.293}, "sites": [["Cu", "24f", 0.2468, 0, 0], ["Sn", "4c", 0.25, 0.25, 0.25], ["W", "4a", 0, 0, 0], ["Se", "16e", 0.3816, 0.3816, 0.3816], ["Se", "16e", 0.8775, 0.8775, 0.8775]], "relaxed_in": "r²SCAN", "starting_structure": "a calculated one from the Open Quantum Materials Database"}, "values": {"sites": {"Cu": {"Vzz_1e21_V_per_m2": 5.96, "asymmetry": 0.75, "Vzz_axis": "along ⟨110⟩", "isotope": "63Cu", "quadrupole_coupling_size_MHz": 31.7, "highest_NQR_line_MHz": 17.3}, "Sn": {"Vzz_1e21_V_per_m2": 0.0}, "W": {"Vzz_1e21_V_per_m2": 0.0}, "Se1": {"Vzz_1e21_V_per_m2": 24.9, "asymmetry": 0.0}, "Se2": {"Vzz_1e21_V_per_m2": -1.12, "asymmetry": 0.0}}}, "ground_state": {"method": "r²SCAN", "program": "dft", "energy_above_hull_meV_per_atom": 0, "magnetic_order": "none"}, "notes_on_the_results": {"notes": ["By Löwdin's projections, Cu's d orbitals hold 9.76 electrons, and dxy + dx²−y² − (dxz + dyz)/2 − dz² is +0.08, with z along the axis of Vzz. These counts move charge from anions to cations, so they compare only between sites with like neighbours, and to about 0.03 electron. A positive imbalance makes Vzz more positive, but uneven p orbitals, which aren't counted, often outweigh it."]}, "run_times": {"this_property": ["r²SCAN single point with electric field gradients (16 atoms, 5×5×5 k-mesh): 12 s on 4 vCPUs (AMD EPYC).", "r²SCAN single point (16 atoms, 5×5×5 k-mesh): 30 s on 4 vCPUs (AMD EPYC).", "Together these used 2.8 vCPU-minutes."]}}